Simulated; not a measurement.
{"formula": "LaYSe3", "space_group": "Pnma", "property": "electronic permittivity and Born charges", "method": {"name": "HSE06 perturbation theory, with the ions held, on the structure from r²SCAN+rVV10", "program": "dft", "known_error": "In our tests of HSE06 on 19 crystals without moments, the electronic permittivity was typically 2% from the measured one, and at worst 35% too low."}, "notes": ["The indices and the reflectance, at normal incidence, hold well below the gap and above the vibrations, and the polarisability is by Clausius and Mossotti's relation. A single permittivity is a mean over directions, and the single index and the reflectance follow from the mean electronic permittivity. The principal indices are listed lowest first, and the birefringence is their spread.", "Tensors have x along a and y in the plane of a and b, and a Born tensor is that of the atom at its site's listed position, with a row for each direction of the field. An element's sites are numbered in the structure's order.", "The structure's stability wasn't tested in HSE06."], "caution": "Some of these results are doubtful; see the notes after them.", "values": {"electronic_permittivity": 7.61, "refractive_index": 2.76, "principal_refractive_indices": [2.747, 2.752, 2.777], "birefringence": 0.029, "reflectance_below_the_gap": 0.219, "electronic_polarisability_Å3_per_formula_unit": 21.5, "electronic_permittivity_tensor": [[7.55, 0, 0], [0, 7.57, 0], [0, 0, 7.71]], "born_charges_e": [{"site": "La", "mean": 4.13, "tensor": [[3.77, 0, -0.06], [0, 4.56, 0], [-0.21, 0, 4.07]]}, {"site": "Y", "mean": 3.79, "tensor": [[3.76, 0, 0.1], [0, 3.8, 0], [-0.11, 0, 3.82]]}, {"site": "Se1", "mean": -2.63, "tensor": [[-2.84, 0, 0.06], [0, -2.18, 0], [-0.23, 0, -2.88]]}, {"site": "Se2", "mean": -2.64, "tensor": [[-2.6, 0, 0.34], [0, -3.07, 0], [0.38, 0, -2.25]]}, {"site": "Se3", "mean": -2.65, "tensor": [[-2.09, 0, -0.37], [0, -3.1, 0], [-0.32, 0, -2.76]]}]}, "structure": {"cell": {"a": 7.782, "b": 4.198, "c": 16.047}, "sites": [["La", "4c", 0.1396, 0.25, 0.2001], ["Y", "4c", 0.272, 0.25, 0.9567], ["Se", "4c", 0.0099, 0.25, 0.3951], ["Se", "4c", 0.1526, 0.25, 0.7846], ["Se", "4c", 0.3742, 0.25, 0.5602]], "relaxed_in": "r²SCAN+rVV10", "starting_structure": "a calculated one from the Alexandria database"}, "ground_state": {"method": "r²SCAN+rVV10", "program": "dft", "energy_above_hull_meV_per_atom": 3, "magnetic_order": "none"}, "notes_on_the_results": {"notes": ["Those differ slightly, which adds to the error of any difference between the runs, and can by itself fail a check.", "The field's k-mesh was a little too coarse. So HSE06's response is corrected by two thirds of the change that r²SCAN shows from that mesh to a converged one, since HSE06's electronic permittivity changed by about that share in our tests. Uncorrected, the mean electronic permittivity is 7.42.", "Where the gap without exact exchange is narrow or closed, as it is here, HSE06's electronic permittivity can be far off.", "The remaining notes are on the crystal's structure and ground state.", "At its size, the gap in r²SCAN+rVV10 is typically 20 to 40% too narrow, by our tests, and can be under half the real one."]}, "run_times": {"this_property": ["HSE06 single point (20 atoms, 16 k-points): 41 s on 16 vCPUs (Intel Xeon).", "HSE06 DFPT permittivity and Born charges with their ground state (20 atoms, 16 k-points): 18 min on 32 vCPUs (AMD EPYC).", "r²SCAN DFPT permittivity and Born charges with their ground state (20 atoms, 16 k-points): 5.1 min on 16 vCPUs (Intel Xeon).", "r²SCAN DFPT permittivity and Born charges with their ground state (20 atoms, 40 k-points, further k-points of its own for the field's response): 2.2 min on 16 vCPUs (Intel Xeon).", "Together these used 12 vCPU-hours."]}}